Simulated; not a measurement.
{"formula": "NaZn(OH)3·3H2O", "space_group": "P-1", "property": "relaxed structure and formation energy", "method": {"name": "r²SCAN+rVV10", "program": "dft", "known_error": "On molecular and organic crystals with hydrogen in our tests, none with a Hubbard U, it put 14 formation energies 0.1 eV per atom below their measured enthalpies, and made volumes 5% too small, on average. Its competing phases and elements may have used any of our builds. Put on one zero, their energies agreed within 0.13 meV per atom in nine of ten, but about one magnetic run in fifty ended in another state."}, "notes": ["The hull is built from a list of measured and predicted phases of these elements, in the same method. Most of those were relaxed by a learned potential and then loosely by DFT, which in a few left the potential's cell as it was.", "The formation energy leaves out zero-point energy, which matters with so much hydrogen.", "A label such as O1 counts that element's sites, in the structure's order.", "A crystal with this formula and space group has been made, but this one began from another, predicted structure, and needn't have the same arrangement of atoms.", "The formation energy is relative to bcc Na, hcp Zn, O₂ molecules and H₂ molecules.", "Our list of phases has no other structure of this formula, so none was compared.", "The gap in r²SCAN+rVV10 is typically 20 to 30% too narrow, by our tests."], "values": {"formation_energy_eV_per_atom": -1.221, "energy_above_hull_meV_per_atom": 8, "cohesive_energy_eV_per_atom": 3.63, "band_gap_eV": 4.15, "gap_is_direct": false, "least_direct_gap_eV": 4.17, "density_g_per_cm3": 2.27, "volume_Å3_per_atom": 8.32, "magnetic_order": "none", "dimensions_of_bonding": 1, "is_polar": false, "nearest_neighbours_Å": {"O–H": 0.97, "Zn–O": 1.95, "Na–O": 2.29}, "neighbours": {"Na": "6 O at 2.29 to 2.44 Å [NaO₆ octahedron, angles 83 to 95°]", "Zn": "4 O (1 at 1.95, 2 at 1.96 and 1 at 1.97 Å) [ZnO₄ tetrahedron, angles 103 to 114°]", "O1": "2 H at 0.97 and 0.99 Å (107° apart) and 1 Na at 2.29 Å", "O2": "1 H at 0.98 Å, 2 Zn at 1.95 and 1.96 Å (Zn–O–Zn 114°) and 1 Na at 2.44 Å", "O3 and O5": "1 H at 0.97 Å and 1 Zn at 1.96 to 1.97 Å", "O4 and O6": "2 H at 0.98 to 0.99 Å (105 to 108° apart) and 2 Na at 2.32 to 2.36 Å (Na–O–Na 89°)", "H1, H2 and H5": "1 O at 0.97 Å, facing 1 O at 2.33 to 2.39 Å (O–H···O 121 to 157°)", "H3, H6, H7 and H8": "1 O at 0.98 Å, facing 1 O at 1.76 to 1.88 Å (O–H···O 170 to 175°)", "H4 and H9": "1 O at 0.99 Å, facing 1 O at 1.72 to 1.75 Å (O–H···O 173 to 175°)"}, "shortest_distances_of_other_pairs_Å": {"Na–Na": 3.27, "Zn–Zn": 3.27, "Na–Zn": 3.57}, "lowest_mixture_of_other_formulas": [{"formula": "NaOH·4H2O", "space_group": "C2", "share_of_atoms": 0.882, "formation_energy_eV_per_atom": -1.171, "structure_is_from": "the Materials Project"}, {"formula": "ZnO", "space_group": "P6_3mc", "share_of_atoms": 0.118, "formation_energy_eV_per_atom": -1.665, "structure_is_from": "the Materials Project"}], "energy_above_that_mixture_meV_per_atom": 8}, "structure": {"cell": {"a": 3.275, "b": 7.987, "c": 11.036, "alpha": 83.93, "beta": 80.75, "gamma": 85.69}, "sites": [["Na", "2i", 0.0825, 0.2142, 0.2263], ["Zn", "2i", 0.4053, 0.5869, 0.3268], ["O", "2i", 0.1317, 0.9774, 0.1228], ["O", "2i", 0.0842, 0.5467, 0.6501], ["O", "2i", 0.2887, 0.7705, 0.4336], ["O", "2i", 0.3588, 0.6625, 0.9066], ["O", "2i", 0.5017, 0.6639, 0.149], ["O", "2i", 0.5246, 0.1005, 0.3626], ["H", "2i", 0.0059, 0.8121, 0.4291], ["H", "2i", 0.1206, 0.0289, 0.9111], ["H", "2i", 0.1272, 0.6187, 0.5722], ["H", "2i", 0.2532, 0.8611, 0.1348], ["H", "2i", 0.2085, 0.3134, 0.8715], ["H", "2i", 0.4115, 0.6699, 0.9906], ["H", "2i", 0.414, 0.8585, 0.5618], ["H", "2i", 0.4589, 0.9819, 0.3821], ["H", "2i", 0.4109, 0.5424, 0.893]], "relaxed_in": "r²SCAN+rVV10", "before_relaxation": {"source": "a calculated one from the Alexandria database", "space_group": "P-1", "cell": {"a": 3.409, "b": 8.08, "c": 11.336, "alpha": 84.86, "beta": 82.46, "gamma": 86.42}, "sites": [["Na", "2i", 0.0443, 0.2073, 0.2253], ["Zn", "2i", 0.3751, 0.5855, 0.3294], ["O", "2i", 0.1102, 0.968, 0.121], ["O", "2i", 0.1155, 0.5424, 0.6497], ["O", "2i", 0.2904, 0.7662, 0.4403], ["O", "2i", 0.4177, 0.664, 0.9008], ["O", "2i", 0.461, 0.6601, 0.1538], ["O", "2i", 0.4986, 0.0974, 0.3621], ["H", "2i", 0.0141, 0.8062, 0.4402], ["H", "2i", 0.1223, 0.0408, 0.9196], ["H", "2i", 0.1534, 0.6135, 0.5735], ["H", "2i", 0.231, 0.8526, 0.1349], ["H", "2i", 0.2601, 0.3137, 0.86], ["H", "2i", 0.4191, 0.669, 0.9874], ["H", "2i", 0.4332, 0.8569, 0.5649], ["H", "2i", 0.4463, 0.9782, 0.3835], ["H", "2i", 0.4622, 0.5435, 0.8868]]}}, "notes_on_the_results": {"notes": ["DFT reaches this structure both by itself and after a learned potential has taken the relaxation's first steps. No distortion of lower symmetry was looked for, except any that an order of spins or orbitals brings, so the crystal may be unstable against one.", "Through its 6 O, Na shares edges with 2 Na, and corners with 2 Zn. Through its 4 O, Zn shares corners with 2 Na and 2 Zn (Zn–O–Zn 114°).", "The strongest bonds, judged by their lengths, form chains, and the shortest contact between those is O–H at 1.72 Å. Between atoms other than H it is O–O at 2.71 Å.", "The relaxed crystal is itself among the listed phases, one from the Materials Project, and the Materials Project or the COD lists a sample in its space group.", "No moments survive from a start with parallel spins.", "The band gap is indirect, from the zone-boundary point k = (0, 0, 0.5) to Γ. At their nearest, the two edges' k-points lie 0.29 Å⁻¹ apart. The least direct gap lies at Γ. Here k is in the reciprocal axes of the conventional cell."]}, "run_times": {"relaxation_and_ground_state": ["The learned potential PET-MAD, first guess at the structure, which DFT may not use (34 atoms): 20 s on 4 vCPUs (Intel Xeon).", "r²SCAN+rVV10 single point, 2 runs (34 atoms, 32 k-points, spin-polarised): 9 to 12 s each on 16 vCPUs (Intel Xeon).", "r²SCAN+rVV10 relaxation, 4 runs (34 atoms): from 8 s (20 k-points, 6 steps) to 19 s (144 k-points, 2 steps) on 16 vCPUs (Intel Xeon), summing to 52 s.", "r²SCAN+rVV10 single point with band energies, 2 runs (34 atoms, 32 k-points): 4 s (bands at 15 k-points) and 11 s (bands at 129 k-points) on 16 vCPUs (Intel Xeon).", "Together these used 25 vCPU-minutes."]}}